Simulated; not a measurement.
{"material": "amorphous SiO₂/largely crystalline HfO₂ with an oxide layer of 50% Bi and 50% Rb", "family": "dipole layers between amorphous silica and largely crystalline hafnia", "design": {"dopant": "Rb", "codopant": "Bi", "share": 50}, "added_cations_1e14_per_cm2": {"Bi": 3.63, "Rb": 3.63}, "method": "Learned potentials made this structure. NEP89 quenched the two films, and PET-MAD relaxed them, and then, with every mass set to 25 u, melted the middle of the stack at 5000 K, held it at 3200 K for 4.5 ps, cooled it to 1400 K in 9 ps and then to 100 K, and relaxed it. r²SCAN at 500 eV (PAW, Γ point, dipole correction) then relaxed it for up to 12 steps, towards 0.12 eV/Å. Atoms tagged 0 stayed where the potentials put them, and those tagged 2 moved as one body. The undoped stacks' and crystalline oxides' values were calculated beforehand in the DFT code, with the same PAW files. A threshold shift is the vacuum step of a blank, which is the same stack with a layer of HfO₂, less this stack's.", "check_against_measurements": "This method missed its check: for six elements, differences between mean shifts were 0.32 V off, where 0.25 was allowed and predicting no change gives 0.44. That supports a large change's direction, and not its size. The other quantities are unchecked. No measured shift was compared for Bi. No measured shift was compared for Rb.", "limits": "There is no silicon channel, gate metal or fixed charge, and the layer was put at the interface by hand. The potentials have no explicit long-range electrostatics. PET-MAD's energies favour large dipoles more than r²SCAN's do, so it probably exaggerates differences between layers. The slab's free faces can set its gap. The melt's height is fixed by an assumed volume for each oxide, which the added thickness mostly repeats.", "note": "This is one small glass. Its step scatters from glass to glass by 0.6 to 1.2 V, depending on the layer, so only the mean of many is a prediction. A state's shares are as the DFT code divides it among the atoms, and another division would give other shares.", "zero_of_the_shifts": "The blank only adds HfO₂ to HfO₂, which should shift nothing, yet its vacuum step lies 0.26 ± 0.05 V from that of the stack with no layer, for an unknown cause. So the zero of these shifts is unsure by about that much, and those from the blank were mostly more negative than the measured ones.", "threshold_shift_of_all_cells_V": {"mean": -1.422, "standard_error": 0.084, "cells": 125, "mean_from_the_stack_with_no_layer": -1.171}, "r2SCAN": {"vacuum_step_hafnia_less_silica_eV": -0.059, "slab_gap_eV": 3.466, "highest_filled_state_shares": {"Si": 0.0, "O": 0.95, "Hf": 0.05, "Bi": 0.0, "Rb": 0.0}, "lowest_empty_state_shares": {"Si": 0.0, "O": 0.38, "Hf": 0.06, "Bi": 0.41, "Rb": 0.14}, "threshold_shift_V": -1.858, "largest_force_left_eV_per_angstrom": 0.097, "dopants": {"Bi": {"effective_coordination_number": 3.61, "oxygen_bond_angstrom": 2.172, "share_of_its_oxygens_on_Si": 0.36, "share_of_its_oxygens_on_Hf": 0.64}, "Rb": {"effective_coordination_number": 5.83, "oxygen_bond_angstrom": 2.965, "share_of_its_oxygens_on_Si": 0.52, "share_of_its_oxygens_on_Hf": 0.62}}, "Si_O_Si_bridges": 44, "oxygens_on_one_Si": 8, "O_O_bonds": 0}, "structure_from_the_learned_potentials": {"cell_angstrom": [10.5, 10.5, 29.0], "elements": "Si Si O O Si O Si O O O O O Si O O O Si O O O O Si O O Si O O O O O Si O O O O O O Si O O Si O O O Si O O O O O O Si O Si O O O Si O Si Si O Si Si Si Si Si O Si O Si O O O O Hf O Hf O O Hf O O Hf Hf Hf O Hf Hf O Hf O O O O O O O O Hf Hf O O O Hf Hf O Hf O O O O O Hf O O Hf Hf O O O Hf O O O O O Hf O O O Hf Hf O O O O Hf Hf Hf O O O O Bi Bi O O O O Bi Rb O Rb Rb Bi Rb O O O", "tags": "1110110010101001010011110011100110001110111001110010000001111010000001102221222211111211211112222121222122122211211222111121112111222122112121211111111111111111", "positions_angstrom": [[6.76, 8.221, 11.78], [10.002, 4.526, 11.271], [9.387, 7.52, 9.825], [8.092, 8.083, 7.533], [0.12, 2.547, 8.851], [7.414, 7.78, 13.203], [3.524, 4.917, 7.559], [3.116, 3.634, 6.614], [1.744, 10.086, 9.85], [4.098, 6.416, 5.067], [4.236, 3.302, 11.205], [0.769, 2.7, 5.638], [0.504, 0.193, 10.706], [2.774, 8.664, 6.037], [2.64, 6.227, 7.2], [7.607, 1.332, 9.527], [5.498, 5.743, 5.699], [0.335, 5.821, 11.699], [1.29, 6.825, 5.111], [4.812, 10.078, 5.631], [5.178, 8.342, 12.117], [4.473, 4.722, 10.388], [0.105, 3.731, 9.972], [3.929, 0.556, 10.627], [6.309, 0.128, 5.825], [5.06, 5.32, 7.206], [3.782, 8.412, 9.981], [6.989, 8.645, 15.702], [3.447, 4.659, 9.142], [6.863, 2.955, 7.268], [2.055, 2.389, 6.594], [5.212, 2.117, 9.071], [10.407, 9.364, 11.388], [10.346, 6.828, 7.452], [1.585, 2.335, 8.152], [8.13, 5.674, 8.546], [0.795, 1.259, 11.924], [7.466, 0.777, 11.062], [6.115, 1.557, 11.585], [6.619, 6.899, 5.643], [10.024, 1.892, 12.731], [10.252, 1.13, 9.575], [6.933, 7.05, 10.667], [3.594, 10.123, 8.066], [2.75, 7.057, 5.806], [8.402, 4.834, 11.048], [6.042, 4.737, 9.974], [7.292, 9.672, 11.234], [6.418, 1.572, 5.066], [9.166, 7.465, 5.211], [10.078, 1.533, 14.279], [3.431, 10.082, 6.46], [10.021, 4.987, 5.701], [7.791, 7.989, 5.926], [2.642, 0.963, 6.096], [6.151, 4.342, 5.092], [6.517, 0.387, 7.41], [3.878, 7.655, 11.451], [8.648, 1.299, 12.039], [3.323, 9.928, 9.624], [4.832, 1.888, 10.632], [9.66, 3.036, 7.621], [7.406, 5.625, 10.028], [9.029, 7.041, 8.373], [10.364, 6.546, 5.841], [6.956, 3.012, 5.635], [6.589, 1.735, 8.296], [8.534, 3.008, 5.239], [9.867, 3.431, 6.046], [9.997, 3.509, 12.559], [6.825, 7.37, 14.735], [7.341, 9.453, 5.373], [6.034, 7.376, 23.928], [8.427, 9.125, 21.921], [3.227, 0.376, 23.875], [3.462, 2.121, 19.573], [5.705, 2.126, 22.117], [9.844, 0.372, 22.406], [6.034, 0.377, 23.928], [3.177, 9.127, 21.918], [8.23, 9.245, 19.821], [7.29, 0.51, 19.372], [5.144, 5.527, 18.39], [0.722, 3.852, 18.654], [0.236, 7.352, 18.595], [7.178, 9.125, 23.505], [3.059, 9.278, 15.19], [0.606, 0.333, 18.786], [4.592, 7.376, 22.401], [5.211, 7.143, 14.838], [3.533, 5.49, 19.618], [7.86, 1.105, 16.566], [4.381, 3.802, 20.361], [5.705, 5.625, 22.116], [3.176, 2.127, 21.919], [0.785, 0.373, 23.931], [3.176, 5.629, 21.919], [0.541, 0.313, 16.713], [8.475, 3.877, 23.88], [9.584, 1.971, 16.233], [1.93, 5.623, 23.506], [6.034, 3.877, 23.93], [0.455, 9.125, 22.118], [9.795, 2.018, 18.307], [7.179, 5.625, 23.506], [1.93, 2.124, 23.506], [2.719, 0.276, 18.187], [7.179, 2.125, 23.506], [0.784, 3.874, 23.934], [3.225, 3.876, 23.874], [1.44, 2.056, 19.576], [7.002, 7.76, 19.643], [8.426, 2.127, 21.922], [4.905, 8.846, 16.092], [3.477, 8.116, 17.481], [3.226, 7.376, 23.877], [9.842, 7.374, 22.406], [4.593, 3.877, 22.402], [9.708, 0.407, 20.343], [9.594, 9.17, 18.394], [1.488, 5.837, 19.195], [1.929, 9.198, 16.729], [0.454, 5.624, 22.119], [4.906, 2.219, 17.987], [0.702, 7.654, 16.599], [9.545, 7.325, 20.268], [0.454, 2.124, 22.121], [6.189, 0.704, 17.535], [9.736, 3.823, 20.236], [0.518, 3.573, 16.667], [0.786, 7.374, 23.931], [1.931, 9.123, 23.505], [9.842, 3.874, 22.407], [4.358, 0.387, 20.257], [8.475, 7.376, 23.881], [8.476, 0.374, 23.879], [4.147, 7.363, 20.224], [3.75, 9.139, 19.334], [4.594, 0.377, 22.403], [8.469, 2.18, 19.809], [5.704, 9.127, 22.115], [1.556, 8.876, 19.11], [8.426, 5.628, 21.921], [8.487, 3.605, 15.782], [0.889, 7.572, 10.546], [9.617, 5.33, 15.786], [4.141, 6.025, 11.281], [7.647, 6.054, 15.169], [5.223, 0.292, 15.85], [9.542, 5.688, 17.921], [5.956, 4.01, 17.304], [9.563, 9.238, 14.397], [2.752, 3.84, 18.463], [2.913, 1.77, 15.536], [6.906, 3.735, 13.431], [7.853, 5.858, 19.751], [2.58, 6.377, 14.464], [7.24, 3.402, 18.832], [2.494, 7.841, 12.208], [5.422, 9.44, 18.084]]}, "structure_after_r2SCAN": {"cell_angstrom": [10.5, 10.5, 29.0], "elements": "Si Si O O Si O Si O O O O O Si O O O Si O O O O Si O O Si O O O O O Si O O O O O O Si O O Si O O O Si O O O O O O Si O Si O O O Si O Si Si O Si Si Si Si Si O Si O Si O O O O Hf O Hf O O Hf O O Hf Hf Hf O Hf Hf O Hf O O O O O O O O Hf Hf O O O Hf Hf O Hf O O O O O Hf O O Hf Hf O O O Hf O O O O O Hf O O O Hf Hf O O O O Hf Hf Hf O O O O Bi Bi O O O O Bi Rb O Rb Rb Bi Rb O O O", "tags": "1110110010101001010011110011100110001110111001110010000001111010000001102221222211111211211112222121222122122211211222111121112111222122112121211111111111111111", "positions_angstrom": [[6.783, 8.212, 11.71], [9.99, 4.528, 11.249], [9.397, 7.524, 9.817], [8.092, 8.083, 7.533], [0.115, 2.536, 8.841], [7.508, 7.736, 13.076], [3.524, 4.917, 7.559], [3.116, 3.634, 6.614], [1.735, 10.057, 9.792], [4.098, 6.416, 5.067], [4.22, 3.275, 11.189], [0.769, 2.7, 5.638], [0.504, 0.184, 10.638], [2.774, 8.664, 6.037], [2.64, 6.227, 7.2], [7.618, 1.358, 9.51], [5.498, 5.743, 5.699], [0.331, 5.815, 11.677], [1.29, 6.825, 5.111], [4.812, 10.078, 5.631], [5.208, 8.334, 12.082], [4.47, 4.704, 10.391], [0.086, 3.718, 9.958], [3.917, 0.531, 10.622], [6.309, 0.128, 5.825], [5.06, 5.32, 7.206], [3.77, 8.388, 9.974], [7.181, 8.519, 15.599], [3.448, 4.657, 9.138], [6.863, 2.955, 7.268], [2.055, 2.389, 6.594], [5.202, 2.093, 9.06], [10.422, 9.379, 11.374], [10.346, 6.828, 7.452], [1.585, 2.335, 8.152], [8.13, 5.674, 8.546], [0.832, 1.308, 11.782], [7.475, 0.771, 11.032], [6.116, 1.534, 11.562], [6.619, 6.899, 5.643], [10.072, 1.878, 12.642], [10.233, 1.092, 9.496], [6.902, 7.06, 10.568], [3.594, 10.123, 8.066], [2.75, 7.057, 5.806], [8.393, 4.845, 11.036], [6.037, 4.704, 9.971], [7.292, 9.668, 11.159], [6.418, 1.572, 5.066], [9.166, 7.465, 5.211], [10.211, 1.474, 14.162], [3.431, 10.082, 6.46], [10.021, 4.987, 5.701], [7.791, 7.989, 5.926], [2.642, 0.963, 6.096], [6.151, 4.342, 5.092], [6.517, 0.387, 7.41], [3.895, 7.644, 11.453], [8.674, 1.285, 11.99], [3.318, 9.903, 9.618], [4.824, 1.862, 10.622], [9.66, 3.036, 7.621], [7.388, 5.614, 10.008], [9.029, 7.041, 8.373], [10.364, 6.546, 5.841], [6.956, 3.012, 5.635], [6.589, 1.735, 8.296], [8.534, 3.008, 5.239], [9.867, 3.431, 6.046], [9.993, 3.499, 12.523], [6.952, 7.274, 14.602], [7.341, 9.453, 5.373], [6.3, 7.419, 23.75], [8.693, 9.168, 21.743], [3.493, 0.418, 23.698], [3.719, 2.171, 19.423], [5.971, 2.169, 21.939], [10.11, 0.415, 22.228], [6.3, 0.419, 23.75], [3.443, 9.17, 21.741], [8.503, 9.28, 19.653], [7.544, 0.536, 19.217], [5.372, 5.574, 18.186], [0.977, 3.874, 18.48], [0.496, 7.398, 18.404], [7.444, 9.168, 23.328], [3.306, 9.315, 15.004], [0.87, 0.359, 18.617], [4.858, 7.419, 22.224], [5.342, 7.089, 14.706], [3.781, 5.535, 19.442], [8.136, 1.006, 16.427], [4.643, 3.852, 20.174], [5.971, 5.668, 21.938], [3.442, 2.17, 21.741], [1.051, 0.416, 23.754], [3.442, 5.672, 21.741], [0.79, 0.371, 16.539], [8.741, 3.92, 23.702], [9.799, 1.963, 16.108], [2.196, 5.666, 23.328], [6.3, 3.92, 23.752], [0.721, 9.167, 21.94], [10.058, 2.051, 18.15], [7.445, 5.668, 23.329], [2.196, 2.166, 23.328], [2.96, 0.286, 17.991], [7.445, 2.168, 23.329], [1.05, 3.917, 23.756], [3.491, 3.919, 23.697], [1.704, 2.085, 19.398], [7.262, 7.807, 19.454], [8.692, 2.17, 21.744], [5.13, 8.859, 15.947], [3.686, 8.152, 17.314], [3.492, 7.419, 23.7], [10.108, 7.416, 22.229], [4.859, 3.92, 22.224], [9.972, 0.449, 20.167], [9.856, 9.215, 18.21], [1.737, 5.867, 18.99], [2.176, 9.258, 16.528], [0.72, 5.667, 21.942], [5.144, 2.238, 17.809], [0.949, 7.701, 16.418], [9.803, 7.364, 20.081], [0.72, 2.167, 21.944], [6.432, 0.708, 17.402], [9.999, 3.856, 20.053], [0.739, 3.624, 16.486], [1.052, 7.416, 23.753], [2.197, 9.165, 23.328], [10.108, 3.916, 22.229], [4.606, 0.429, 20.071], [8.741, 7.419, 23.703], [8.742, 0.417, 23.701], [4.405, 7.395, 20.042], [3.982, 9.17, 19.181], [4.86, 0.42, 22.226], [8.724, 2.207, 19.645], [5.97, 9.17, 21.938], [1.8, 8.904, 18.969], [8.692, 5.671, 21.744], [8.676, 3.586, 15.693], [0.893, 7.575, 10.569], [9.78, 5.322, 15.63], [4.15, 6.008, 11.282], [7.766, 5.945, 14.993], [5.498, 0.295, 15.693], [9.755, 5.754, 17.739], [6.188, 4.026, 17.148], [9.611, 9.231, 14.483], [3.005, 3.868, 18.279], [3.19, 1.862, 15.455], [7.037, 3.662, 13.404], [8.108, 5.913, 19.578], [2.733, 6.342, 14.509], [7.486, 3.409, 18.655], [2.513, 7.826, 12.213], [5.659, 9.454, 17.926]]}, "run_times": ["melt and quench of 2 cells with the learned potential PET-MAD, 64 runs (160 atoms): 1,852 to 6,949 s each on 4 vCPUs (AMD EPYC, Intel Xeon).", "r²SCAN relaxation, 125 runs (160 atoms): 99 to 931 s each on 16 vCPUs (AMD EPYC, Intel Xeon).", "HSE06 single point, 3 runs (160 atoms): 389 to 431 s each on 16 vCPUs (AMD EPYC)."]}